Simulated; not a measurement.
{"formula": "CrFeAl12", "space_group": "Amm2", "property": "electric field gradients and quadrupole couplings", "method": {"name": "r²SCAN", "program": "dft", "known_error": "In our tests on 74 crystals, none a known magnet or with a U, 83 quadrupole couplings lay typically 10% from the measured ones, but small ones can be far off, and in four salts with nearly degenerate d orbitals Fe's Mössbauer splittings were mostly 1.6 to 3 times too large."}, "notes": ["The gradients are for atoms at rest. Vzz is the tensor's principal value of largest size. A coupling is the size of eQVzz/h, for the isotope's tabulated quadrupole moment Q (Stone, IAEA, INDC(NDS)-0833, 2021). A site's number counts its element's sites in the structure's order.", "The gradients are those of the magnetic state, whose order, uneven filling of the orbitals or slight distortion can give a site a gradient or an asymmetry that the structure's symmetry forbids. Where it makes a site's atoms differ, the largest is given. An NQR line leaves out the hyperfine field of that order, which would split it.", "The remaining notes are on the crystal's structure and ground state.", "r²SCAN puts the magnetic metals Cr, Fe and Co too low in energy beside many of their compounds, so one that has been made can seem unstable, most of all where that element is among its competing phases.", "r²SCAN can give a metal moments that are too large, or that the real one lacks, and can choose the wrong order."], "caution": "Some of these results are doubtful; see the notes after them.", "structure": {"cell": {"a": 8.787, "b": 7.498, "c": 6.427}, "sites": [["Cr", "2a", 0, 0, 0], ["Fe", "2b", 0.5, 0, 0.0794], ["Al", "4c", 0.1509, 0, 0.6781], ["Al", "4c", 0.35, 0, 0.3921], ["Al", "4d", 0, 0.1849, 0.3261], ["Al", "4e", 0.5, 0.1827, 0.7495], ["Al", "8f", 0.2534, 0.1743, 0.0349]], "relaxed_in": "r²SCAN", "starting_structure": "a guess, made by putting other elements into another crystal's structure, and relaxing or resizing it with learned potentials"}, "values": {"sites": {"Cr": {"Vzz_1e21_V_per_m2": 0.95, "asymmetry": 0.42, "isotope": "53Cr", "quadrupole_coupling_size_MHz": 3.43, "highest_NQR_line_MHz": 1.76}, "Fe": {"Vzz_1e21_V_per_m2": -1.91, "asymmetry": 0.67}, "Al1": {"Vzz_1e21_V_per_m2": -3.18, "asymmetry": 0.13, "Vzz_axis": "towards a neighbouring Cr", "isotope": "27Al", "quadrupole_coupling_size_MHz": 11.3, "highest_NQR_line_MHz": 3.37}, "Al2": {"Vzz_1e21_V_per_m2": -2.93, "asymmetry": 0.48, "Vzz_axis": "along its bonds to Al and Fe", "isotope": "27Al", "quadrupole_coupling_size_MHz": 10.4, "highest_NQR_line_MHz": 2.99}, "Al3": {"Vzz_1e21_V_per_m2": -4.28, "asymmetry": 0.24, "Vzz_axis": "at 15° to its shortest bond (to Cr)", "isotope": "27Al", "quadrupole_coupling_size_MHz": 15.2, "highest_NQR_line_MHz": 4.5}, "Al4": {"Vzz_1e21_V_per_m2": -3.0, "asymmetry": 0.13, "Vzz_axis": "at 15° to its shortest bond (to Fe)", "isotope": "27Al", "quadrupole_coupling_size_MHz": 10.7, "highest_NQR_line_MHz": 3.19}, "Al5": {"Vzz_1e21_V_per_m2": 2.69, "asymmetry": 0.67, "Vzz_axis": "along c", "isotope": "27Al", "quadrupole_coupling_size_MHz": 9.52, "highest_NQR_line_MHz": 2.66}}}, "ground_state": {"method": "r²SCAN", "program": "dft", "energy_above_hull_meV_per_atom": 33, "magnetic_order": "ferrimagnetic"}, "notes_on_the_results": {"notes": ["By Löwdin's projections, Al1's p orbital along the axis of Vzz holds 0.78 electrons, and the two across it 0.65 each on average; Al3's p orbital along the axis of Vzz holds 0.82 electrons, and the two across it 0.60 each on average; Al4's p orbital along the axis of Vzz holds 0.80 electrons, and the two across it 0.63 each on average. These counts move charge from anions to cations, so they compare only between sites with like neighbours, and to about 0.03 electron. In our tests such counts followed large changes of a gradient, but not always those of about 10%.", "At Cr and Fe, a coarser mesh of k-points may change the gradient by up to a quarter, or by 0.04 × 10²¹ V/m² where it is small."]}, "run_times": {"this_property": ["r²SCAN single point with electric field gradients, 2 runs (14 atoms, spin-polarised): 58 s (500 k-points) and 81 s (980 k-points) on 16 vCPUs (AMD EPYC).", "r²SCAN single point (14 atoms, 500 k-points, spin-polarised): 55 s on 16 vCPUs (AMD EPYC).", "Together these used 52 vCPU-minutes."]}}